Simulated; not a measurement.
{"formula": "Bi3TiSbO9", "space_group": "P2_1", "property": "electric field gradients and quadrupole couplings", "method": {"name": "r²SCAN", "program": "dft", "known_error": "In our tests on 74 crystals, 83 quadrupole couplings of various elements lay typically 10% from the measured ones, and within 25% four times in five, though small ones can be far off."}, "notes": ["The gradients are for atoms at rest. Vzz is the tensor's principal value of largest size. A coupling is the size of eQVzz/h, for the isotope's tabulated quadrupole moment Q (Stone, IAEA, INDC(NDS)-0833, 2021, and for Bi arXiv:2503.19488). A site's number counts its element's sites in the structure's order. The gradients are calculated with harder PAW data than usual, which can change the gradients at elements other than Bi by about a tenth.", "Spin–orbit coupling is left out, which can move the gradients at and beside Bi and Sb. In our tests it moved some heavy elements' by next to nothing, and Bi's in Bi₂Se₃ by over half.", "The remaining notes are on the crystal's structure and ground state.", "With spin–orbit coupling a gap in r²SCAN is usually too narrow, so it needn't be nearer the real one than the gap without."], "caution": "Some of these results are doubtful; see the notes after them.", "structure": {"cell": {"a": 5.4, "b": 5.434, "c": 12.973, "beta": 101.4}, "sites": [["Bi", "2a", 0.0239, 0, 0.1008], ["Bi", "2a", 0.2469, 0.9896, 0.492], ["Bi", "2a", 0.4333, 0.008, 0.8992], ["Ti", "2a", 0.1602, 0.4402, 0.3179], ["Sb", "2a", 0.333, 0.4313, 0.6692], ["O", "2a", 0.0296, 0.2045, 0.632], ["O", "2a", 0.0315, 0.4368, 0.1838], ["O", "2a", 0.0887, 0.7047, 0.6287], ["O", "2a", 0.2401, 0.2324, 0.9987], ["O", "2a", 0.2579, 0.7311, 0.9997], ["O", "2a", 0.3252, 0.4037, 0.5105], ["O", "2a", 0.349, 0.4328, 0.8182], ["O", "2a", 0.3604, 0.1274, 0.333], ["O", "2a", 0.4618, 0.6231, 0.3266]], "relaxed_in": "r²SCAN", "starting_structure": "a guess, made by putting other elements into another crystal's structure, and relaxing or resizing it with learned potentials"}, "values": {"sites": {"Bi1": {"Vzz_1e21_V_per_m2": -40.0, "asymmetry": 0.4, "Vzz_axis": "at 22° to its shortest bond (to O)", "isotope": "209Bi", "quadrupole_coupling_size_MHz": 408, "highest_NQR_line_MHz": 67.2}, "Bi2": {"Vzz_1e21_V_per_m2": -16.5, "asymmetry": 0.52, "Vzz_axis": "at 24° to its shortest bond (to O)", "isotope": "209Bi", "quadrupole_coupling_size_MHz": 169, "highest_NQR_line_MHz": 27.5}, "Bi3": {"Vzz_1e21_V_per_m2": -41.0, "asymmetry": 0.33, "Vzz_axis": "at 20° to its shortest bond (to O)", "isotope": "209Bi", "quadrupole_coupling_size_MHz": 419, "highest_NQR_line_MHz": 69.1}, "Ti": {"Vzz_1e21_V_per_m2": 1.85, "asymmetry": 0.69, "isotope": "49Ti", "quadrupole_coupling_size_MHz": 11.0, "highest_NQR_line_MHz": 2.25}, "Sb": {"Vzz_1e21_V_per_m2": -8.28, "asymmetry": 0.38, "isotope": "121Sb", "quadrupole_coupling_size_MHz": 109, "highest_NQR_line_MHz": 31.8}, "O1": {"Vzz_1e21_V_per_m2": 6.24, "asymmetry": 0.12, "isotope": "17O", "quadrupole_coupling_size_MHz": 3.86, "highest_NQR_line_MHz": 1.15}, "O2": {"Vzz_1e21_V_per_m2": -2.18, "asymmetry": 0.48, "isotope": "17O", "quadrupole_coupling_size_MHz": 1.35, "highest_NQR_line_MHz": 0.389}, "O3": {"Vzz_1e21_V_per_m2": 7.84, "asymmetry": 0.35, "isotope": "17O", "quadrupole_coupling_size_MHz": 4.85, "highest_NQR_line_MHz": 1.42}, "O4": {"Vzz_1e21_V_per_m2": -3.2, "asymmetry": 0.75, "isotope": "17O", "quadrupole_coupling_size_MHz": 1.98, "highest_NQR_line_MHz": 0.545}, "O5": {"Vzz_1e21_V_per_m2": -3.01, "asymmetry": 0.87, "isotope": "17O", "quadrupole_coupling_size_MHz": 1.86, "highest_NQR_line_MHz": 0.503}, "O6": {"Vzz_1e21_V_per_m2": 4.41, "asymmetry": 0.96, "isotope": "17O", "quadrupole_coupling_size_MHz": 2.73, "highest_NQR_line_MHz": 0.728}, "O7": {"Vzz_1e21_V_per_m2": 8.94, "asymmetry": 0.26, "isotope": "17O", "quadrupole_coupling_size_MHz": 5.54, "highest_NQR_line_MHz": 1.64}, "O8": {"Vzz_1e21_V_per_m2": 7.97, "asymmetry": 0.67, "isotope": "17O", "quadrupole_coupling_size_MHz": 4.94, "highest_NQR_line_MHz": 1.38}, "O9": {"Vzz_1e21_V_per_m2": 7.25, "asymmetry": 0.25, "isotope": "17O", "quadrupole_coupling_size_MHz": 4.49, "highest_NQR_line_MHz": 1.33}}}, "ground_state": {"method": "r²SCAN", "program": "dft", "energy_above_hull_meV_per_atom": 5, "magnetic_order": "none"}, "notes_on_the_results": {"notes": ["By Löwdin's projections, Bi1's p orbital along the axis of Vzz holds 0.61 electrons, and the two across it 0.51 each on average; Bi2's p orbital along the axis of Vzz holds 0.55 electrons, and the two across it 0.50 each on average; Bi3's p orbital along the axis of Vzz holds 0.61 electrons, and the two across it 0.51 each on average. These counts move charge from anions to cations, so they compare only between sites with like neighbours, and to about 0.03 electron. In our tests an imbalance of under 0.2 electron followed the gradient poorly.", "Where the asymmetry is near 1, Vzz's sign and axis say little.", "The remaining notes are on the crystal's structure and ground state.", "Without spin–orbit coupling, a wide gap in r²SCAN of an oxide of Bi is typically within about 10% of the measured edge of absorption."]}, "run_times": {"this_property": ["r²SCAN single point with electric field gradients (28 atoms, 112 k-points, 800 eV cutoff): 65 s on 16 vCPUs (AMD EPYC).", "r²SCAN single point (28 atoms, 112 k-points): 30 s on 16 vCPUs (AMD EPYC).", "Together these used 25 vCPU-minutes."]}}